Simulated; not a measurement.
{"series": "XPS lines: one dangling bond's passivants (at H187, a dangling bond on C, backed by three Si) in a stack of SiO₂ on the polar faces of 4H-SiC, by the passivant", "what_changes": "the passivant. The atom with the hole differs too, as each member says", "about": "These values are gathered from the members' own records, and the series may have further members that aren't given here. A pair of members is compared in the methods that have both. The methods disagree on it if two put it in opposite orders, each by more than any stated margin, and it's otherwise too close to tell if one is within that margin. Signs are counted likewise. A percentage is null where the mean size is within the margin. Agreement between methods doesn't show that they're right.", "quantities": [{"quantity": "the change that the defect makes in an atom's C 1s binding energy, in eV, with the defect in charge 0", "methods_and_checks": ["XPS binding energies by ΔSCF in VASP 6.6.1, with plane waves to 420 eV and PAW potentials, in the screened hybrid HSE06, the meta-GGA r²SCAN and the GGA PBEsol, each self-consistent. A binding energy is the total energy with one core electron taken from one atom, less the ground state's, with the atoms held. The valence electrons relax about the hole. The hole is spherical and has no spin, and the other core electrons are frozen, so there are no multiplets, spin–orbit splittings, satellites or widths. The structures were relaxed beforehand in our DFT code's HSE06. The runs have the one k-point (¼, ¼, ¼). The electron leaves the cell, and the hole's periodic images are removed by this study's own solution of Komsa and Pasquarello's model, with the layers' calculated optical permittivities. That leaves a lone hole at its nearest interface, with the thick layer on each side going on for ever, and with any layer of under 8.5 Å between them as it is. No layer has free carriers. The defect has the lowest form that a search found near its site, from starts that were built by rule or proposed by learned potentials. It's named as it was built, and its bonds show what it became. Only a few of the added and near atoms have a hole. Most near ones were picked for a bond to an added atom or for the largest change of their potential in our DFT code, so they aren't typical. Each charge has the spin that a search for lower electronic states found in our DFT code, and keeps it with the hole. Of the charges that stayed at the defect, those given are up to three that HSE06 has lowest as the Fermi level crosses the gap of 4H-SiC, with the one at its top, and the neutral one of a bare O vacancy. None under −4 was tried, and those over +4 only for some impurities and added protons. The defect's own images are removed by that model too, with static permittivities, and its cell is lined up with the clean stack at the far atoms. Each binding energy is calculated as a difference from the same line in a gas, and put on an absolute scale by the measured C 1s at 290.91 eV in CH₄ (as given in Huang, J. Chem. Theory Comput., 20, 7990, 2024). A shift uses no measured value. The valence edge of 4H-SiC is its bulk's, at the layer's middle in the clean stack, in each functional's own bands, and a crystal's includes spin–orbit coupling. Its distance from this cell's last filled level is our DFT code's, with r²SCAN's for PBEsol. A measurement from the Fermi level is higher by that level's height over the edge. Against measurements, this study's HSE06 values (r²SCAN's at metals) were off on average by 0.32 eV (28.4%) in 55 shifts of atoms at interfaces or defects (with the right sign in 50 of the 51 of 0.3 eV or more), 0.33 eV (12.1%) in 16 shifts between layers (with the right sign in 16 of the 16 of 0.3 eV or more) and 0.42 eV (42% of a typical shift of 1 eV) in 38 lines counted from another element's or from a metal's Fermi level. Our marks are 25% with nine right signs in ten for each of the first two groups, and 0.5 eV for the third. By those, the first misses. Without GeO₂'s values, whose miss led us to change Ge's PAW file, the first group was 0.29 eV (26.6%) off, and the first misses. 49 more measured values have no calculated one. A measured peak's assignment to a bonding is itself often inferred, and some were measured on another shell, as Ga's and Ge's 3d. As a test of the frozen core, HSE06's shifts between gas molecules were set against all-electron ΔSCF in PySCF: C 1s was, on average over 6 shifts, 0.09 eV (2%) off, mostly too large. Each value is one atom's, in one small model, and atoms of one bonding differ by a few tenths of an eV in a glass. The core is frozen but for the hole."], "members": [{"member": "a dangling bond on C, backed by three Si, with N in place of the C (built at H187 and C2), 0.9 Å into the 4H-SiC from interface 2: C7, 3.1 Å from the defect's centre, with bonds to four Si", "HSE06": 0.11, "r²SCAN": 0.1, "PBEsol": 0.1}, {"member": "a dangling bond on C, backed by three Si, with NH₂ (built at H187), 0.6 Å into the amorphous SiO₂ from interface 2: C2, bonded to the added N, with bonds to three Si and one N", "HSE06": 0.68, "r²SCAN": 0.67, "PBEsol": 0.7}], "agreement": {"margin": 0.1, "all methods": {"on_each_member's_sign": {"agree": 1, "disagree": 0, "too_close_to_tell": 1}, "on_each_pair's_order": {"agree": 1, "disagree": 0}}, "r²SCAN against HSE06": {"on_each_member's_sign": {"agree": 1, "disagree": 0, "too_close_to_tell": 1}, "on_each_pair's_order": {"agree": 1, "disagree": 0}, "mean_difference": -0.01, "mean_absolute_difference_as_percent_of_the_mean_size": 2.5, "mean_absolute_difference_in_changes_between_members_as_percent_of_their_mean_size": 0.0}, "PBEsol against HSE06": {"on_each_member's_sign": {"agree": 1, "disagree": 0, "too_close_to_tell": 1}, "on_each_pair's_order": {"agree": 1, "disagree": 0}, "mean_difference": 0.005, "mean_absolute_difference_as_percent_of_the_mean_size": 3.8, "mean_absolute_difference_in_changes_between_members_as_percent_of_their_mean_size": 5.3}}}, {"quantity": "the added atom's N 1s binding energy from the valence edge of 4H-SiC, in eV, with the defect in charge 0", "methods_and_checks": ["XPS binding energies by ΔSCF in VASP 6.6.1, with plane waves to 420 eV and PAW potentials, in the screened hybrid HSE06, the meta-GGA r²SCAN and the GGA PBEsol, each self-consistent. A binding energy is the total energy with one core electron taken from one atom, less the ground state's, with the atoms held. The valence electrons relax about the hole. The hole is spherical and has no spin, and the other core electrons are frozen, so there are no multiplets, spin–orbit splittings, satellites or widths. The structures were relaxed beforehand in our DFT code's HSE06. The runs have the one k-point (¼, ¼, ¼). The electron leaves the cell, and the hole's periodic images are removed by this study's own solution of Komsa and Pasquarello's model, with the layers' calculated optical permittivities. That leaves a lone hole at its nearest interface, with the thick layer on each side going on for ever, and with any layer of under 8.5 Å between them as it is. No layer has free carriers. The defect has the lowest form that a search found near its site, from starts that were built by rule or proposed by learned potentials. It's named as it was built, and its bonds show what it became. Only a few of the added and near atoms have a hole. Most near ones were picked for a bond to an added atom or for the largest change of their potential in our DFT code, so they aren't typical. Each charge has the spin that a search for lower electronic states found in our DFT code, and keeps it with the hole. Of the charges that stayed at the defect, those given are up to three that HSE06 has lowest as the Fermi level crosses the gap of 4H-SiC, with the one at its top, and the neutral one of a bare O vacancy. None under −4 was tried, and those over +4 only for some impurities and added protons. The defect's own images are removed by that model too, with static permittivities, and its cell is lined up with the clean stack at the far atoms. Each binding energy is calculated as a difference from the same line in a gas, and put on an absolute scale by the measured N 1s at 405.56 eV in NH₃ (as given in Huang, J. Chem. Theory Comput., 20, 7990, 2024). A shift uses no measured value. The valence edge of 4H-SiC is its bulk's, at the layer's middle in the clean stack, in each functional's own bands, and a crystal's includes spin–orbit coupling. Its distance from this cell's last filled level is our DFT code's, with r²SCAN's for PBEsol. A measurement from the Fermi level is higher by that level's height over the edge. Against measurements, this study's HSE06 values (r²SCAN's at metals) were off on average by 0.32 eV (28.4%) in 55 shifts of atoms at interfaces or defects (with the right sign in 50 of the 51 of 0.3 eV or more), 0.33 eV (12.1%) in 16 shifts between layers (with the right sign in 16 of the 16 of 0.3 eV or more) and 0.42 eV (42% of a typical shift of 1 eV) in 38 lines counted from another element's or from a metal's Fermi level. Our marks are 25% with nine right signs in ten for each of the first two groups, and 0.5 eV for the third. By those, the first misses. Without GeO₂'s values, whose miss led us to change Ge's PAW file, the first group was 0.29 eV (26.6%) off, and the first misses. 49 more measured values have no calculated one. A measured peak's assignment to a bonding is itself often inferred, and some were measured on another shell, as Ga's and Ge's 3d. As a test of the frozen core, HSE06's shifts between gas molecules were set against all-electron ΔSCF in PySCF: N 1s was, on average over 5 shifts, 0.07 eV (2%) off. Each value is one atom's, in one small model, and atoms of one bonding differ by a few tenths of an eV in a glass. The core is frozen but for the hole."], "members": [{"member": "a dangling bond on C, backed by three Si, with N in place of the C (built at H187 and C2), 0.9 Å into the 4H-SiC from interface 2: N283, added, with bonds to three Si", "HSE06": 396.03, "r²SCAN": 396.41, "PBEsol": 396.73}, {"member": "a dangling bond on C, backed by three Si, with NH₂ (built at H187), 0.6 Å into the amorphous SiO₂ from interface 2: N283, added, with bonds to two H and one C", "HSE06": 396.56, "r²SCAN": 397.0, "PBEsol": 397.26}], "agreement": {"margin": 0.1, "all methods": {"on_each_member's_sign": {"agree": 2, "disagree": 0}, "on_each_pair's_order": {"agree": 1, "disagree": 0}}, "r²SCAN against HSE06": {"on_each_member's_sign": {"agree": 2, "disagree": 0}, "on_each_pair's_order": {"agree": 1, "disagree": 0}, "mean_difference": 0.41, "mean_absolute_difference_as_percent_of_the_mean_size": 0.1, "mean_absolute_difference_in_changes_between_members_as_percent_of_their_mean_size": 11.3}, "PBEsol against HSE06": {"on_each_member's_sign": {"agree": 2, "disagree": 0}, "on_each_pair's_order": {"agree": 1, "disagree": 0}, "mean_difference": 0.7, "mean_absolute_difference_as_percent_of_the_mean_size": 0.2, "mean_absolute_difference_in_changes_between_members_as_percent_of_their_mean_size": 0.0}}}, {"quantity": "the change that the defect makes in an atom's Si 2p binding energy, in eV, with the defect in charge 0", "methods_and_checks": ["XPS binding energies by ΔSCF in VASP 6.6.1, with plane waves to 420 eV and PAW potentials, in the screened hybrid HSE06, the meta-GGA r²SCAN and the GGA PBEsol, each self-consistent. A binding energy is the total energy with one core electron taken from one atom, less the ground state's, with the atoms held. The valence electrons relax about the hole. The hole is spherical and has no spin, and the other core electrons are frozen, so there are no multiplets, spin–orbit splittings, satellites or widths. The structures were relaxed beforehand in our DFT code's HSE06. The runs have the one k-point (¼, ¼, ¼). The electron leaves the cell, and the hole's periodic images are removed by this study's own solution of Komsa and Pasquarello's model, with the layers' calculated optical permittivities. That leaves a lone hole at its nearest interface, with the thick layer on each side going on for ever, and with any layer of under 8.5 Å between them as it is. No layer has free carriers. The defect has the lowest form that a search found near its site, from starts that were built by rule or proposed by learned potentials. It's named as it was built, and its bonds show what it became. Only a few of the added and near atoms have a hole. Most near ones were picked for a bond to an added atom or for the largest change of their potential in our DFT code, so they aren't typical. Each charge has the spin that a search for lower electronic states found in our DFT code, and keeps it with the hole. Of the charges that stayed at the defect, those given are up to three that HSE06 has lowest as the Fermi level crosses the gap of 4H-SiC, with the one at its top, and the neutral one of a bare O vacancy. None under −4 was tried, and those over +4 only for some impurities and added protons. The defect's own images are removed by that model too, with static permittivities, and its cell is lined up with the clean stack at the far atoms. Each binding energy is calculated as a difference from the same line in a gas, and put on an absolute scale by the measured Si 2p at 107.3 eV in SiH₄ (as given in Ozaki, arXiv:1607.05544, 2016). A shift uses no measured value. The valence edge of 4H-SiC is its bulk's, at the layer's middle in the clean stack, in each functional's own bands, and a crystal's includes spin–orbit coupling. Its distance from this cell's last filled level is our DFT code's, with r²SCAN's for PBEsol. A measurement from the Fermi level is higher by that level's height over the edge. Against measurements, this study's HSE06 values (r²SCAN's at metals) were off on average by 0.32 eV (28.4%) in 55 shifts of atoms at interfaces or defects (with the right sign in 50 of the 51 of 0.3 eV or more), 0.33 eV (12.1%) in 16 shifts between layers (with the right sign in 16 of the 16 of 0.3 eV or more) and 0.42 eV (42% of a typical shift of 1 eV) in 38 lines counted from another element's or from a metal's Fermi level. Our marks are 25% with nine right signs in ten for each of the first two groups, and 0.5 eV for the third. By those, the first misses. Without GeO₂'s values, whose miss led us to change Ge's PAW file, the first group was 0.29 eV (26.6%) off, and the first misses. 49 more measured values have no calculated one. A measured peak's assignment to a bonding is itself often inferred, and some were measured on another shell, as Ga's and Ge's 3d. Of the shifts in the first two groups, Si's 36 were 0.20 eV (10.8%) off. As a test of the frozen core, HSE06's shifts between gas molecules were set against all-electron ΔSCF in PySCF: Si 2p was, on average over 5 shifts, 0.26 eV (12%) too large. Each value is one atom's, in one small model, and atoms of one bonding differ by a few tenths of an eV in a glass. The core is frozen but for the hole."], "members": [{"member": "a dangling bond on C, backed by three Si, with N in place of the C (built at H187 and C2), 0.9 Å into the 4H-SiC from interface 2: Si19, bonded to the added N, with bonds to three C and one N", "HSE06": 0.46, "r²SCAN": 0.46, "PBEsol": 0.42}, {"member": "a dangling bond on C, backed by three Si, with NH₂ (built at H187), 0.6 Å into the amorphous SiO₂ from interface 2: Si17, 2.5 Å from the defect's centre, with bonds to four C", "HSE06": -0.08, "r²SCAN": -0.09, "PBEsol": -0.08}], "agreement": {"margin": 0.1, "all methods": {"on_each_member's_sign": {"agree": 1, "disagree": 0, "too_close_to_tell": 1}, "on_each_pair's_order": {"agree": 1, "disagree": 0}}, "r²SCAN against HSE06": {"on_each_member's_sign": {"agree": 1, "disagree": 0, "too_close_to_tell": 1}, "on_each_pair's_order": {"agree": 1, "disagree": 0}, "mean_difference": -0.005, "mean_absolute_difference_as_percent_of_the_mean_size": 1.9, "mean_absolute_difference_in_changes_between_members_as_percent_of_their_mean_size": 1.9}, "PBEsol against HSE06": {"on_each_member's_sign": {"agree": 1, "disagree": 0, "too_close_to_tell": 1}, "on_each_pair's_order": {"agree": 1, "disagree": 0}, "mean_difference": -0.02, "mean_absolute_difference_as_percent_of_the_mean_size": 7.4, "mean_absolute_difference_in_changes_between_members_as_percent_of_their_mean_size": 7.4}}}]}